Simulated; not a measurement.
{"property": "adsorption energy", "adsorbate": "Si2Cl6", "adsorbate_name": "hexachlorodisilane", "adsorbate_formula": "Cl6Si2", "surface": "TiN(111), with a full layer of O in the places of the next N, and H on one O in three", "series": ["Adsorption of Si2Cl6 on the metals, nitrides and oxides that meet in selective deposition, changing the surface", "Adsorption of Si2Cl6 on TiN(111), changing how the surface is ended"], "definition": "The energy of the slab with one adsorbate, less those of the relaxed clean slab and the free adsorbate, so that a negative one means binding. It has no zero-point, thermal or spin–orbit term.", "method": "Plane-wave PAW DFT, with a dipole correction and Gaussian smearing of 0.2 eV, extrapolated to none. r²SCAN+rVV10 relaxed the slabs at a cutoff of 570 eV with a shifted 2×2 mesh, and their energies are single points with a shifted 3×3 mesh. rev-vdW-DF2 and vdW-DF2 each relaxed the lowest structure and its references again, with no search of its own (so a looser form may be lower in it) and with the slab scaled to its own lattice, at 510 eV (570 for vdW-DF2). The free adsorbate is in a box, at Γ with 0.01 eV of smearing. The DFT code's cutoffs are the middle of a smooth edge, and its single points have its search for lower electronic states. The slab's runs have no spin.", "slab": "The slab was cut from the bulk crystal, with 7 atomic layers, of which 4 are Ti. The lowest 3 are held at the bulk's places. A held layer of O covers its back. Its cell has 48 Ti, 36 N, 24 O and 4 H, and one adsorbate on one side, which is 1.08 per nm².", "search": "The learned potential PET-MAD with D3 and another learned potential proposed poses from 240 starts and 48 further moves. DFT took a few steps in 10 trials, and went on to relax 4. The search was for the whole molecule, and didn't look for its reactions, whose products may lie much lower. Starts were put in contact, so a barrier may lie between the gas and a structure here.", "known_errors": "This sort of face wasn't checked against measurements. On others r²SCAN+rVV10 mostly bound small adsorbates too strongly, with mean errors of 23% for atoms, radicals and CO on bare metals, 31% for other molecules there and 41% on bare conducting compounds. Against the RPA on its own structures, on Cu, Ru, Mo and TiN, r²SCAN+rVV10 bound molecules more strongly by 0.42 eV on average (44%, in 38 cases), and atoms and radicals by 0.45 eV (12%, in 17). rev-vdW-DF2 did so by 21% and 13%. In 70 random cases, two searches that were at least as thorough as this one differed by over 0.05 eV in five (by up to 1.2 eV, or about 50%), and in a sixth only one of them found a minimum with the molecule whole. So a lower structure is missed in a few per cent or more. In 25 cases, 1.3 to 2 times the area moved the energy by 0.02 eV on average (1%), and 0.19 at most. On ten metallic faces two more held layers moved CO's and O's energies by 0.06 eV on average (2%), and by 0.13 at most.", "notes": ["The full, ordered layer is an idealised ending."], "adsorption_energy_eV": {"r²SCAN+rVV10": -0.72, "rev-vdW-DF2": -0.61, "vdW-DF2": -0.65}, "agreement": "The 3 functionals agree on the sign. They span 0.11 eV, or 15% of r²SCAN+rVV10's value.", "log10_of_the_desorption_rate_per_s": {"about": "Only an estimate, which takes the binding energy for the barrier. Its prefactor of 1e16 per second is assumed, and could be off by two or three powers of ten. Each 0.1 eV of error in the energy is about another, and r²SCAN+rVV10 mostly binds too strongly, so the true rate is probably higher, and may lie outside the range. A reaction may come first.", "150 °C": {"r²SCAN+rVV10": 7, "range_over_the_functionals": [7, 9]}, "300 °C": {"r²SCAN+rVV10": 10, "range_over_the_functionals": [10, 11]}}, "in_r²SCAN+rVV10": {"geometry": {"about": "A bond here is a distance within 0.4 Å of the sum of two covalent radii, or 0.3 Å with H.", "binding": "No atom of it is within bonding distance of the surface, and it has no ordinary hydrogen bond.", "pair_that_comes_nearest_to_a_bond_ang": {"adsorbate Cl to surface Ti": 3.92}, "height_of_its_lowest_Cl_over_the_outermost_O_ang": 2.82, "its_most_changed_bonds_free_and_adsorbed_ang": {"Si–Si": [[2.327, 2.357]], "Si–Cl": [[2.033, 2.037], [2.033, 2.036], [2.034, 2.036], [2.033, 2.035]]}, "largest_move_in_the_slab_but_for_H_ang": {"O": 0.01}, "shortest_distance_to_its_periodic_images_ang": 5.48}, "parts_of_the_energy_eV": {"straining_the_slab": 0.0, "straining_the_adsorbate": 0.08, "between_its_periodic_images_without_the_slab": -0.02, "joining_the_two_in_those_shapes": -0.78}, "rVV10's_term_within_the_whole_eV": -0.55, "bader_charges_e": {"net_on_the_adsorbate's_atoms": 0.01}, "dipole_of_the_free_adsorbate_debye": 0.0, "work_function_clean_and_covered_eV": [3.53, 3.7], "d_band_centre_of_the_clean_site_from_the_fermi_level_eV": {"Ti": 0.75}, "other_relaxed_structures": [{"binding": "No atom of it is within bonding distance of the surface. It accepts 1 hydrogen bond.", "energy_from_the_same_zero_eV": -0.67}, {"binding": "1 of its Si is bonded to 1 O of the surface. It accepts 3 hydrogen bonds.", "closest_bonds": ["adsorbate Si (which had bonds to 3 Cl and 1 Si) to surface O (which had bonds to 3 Ti), 1.72 Å"], "energy_from_the_same_zero_eV": -0.55}], "structure": {"about": "In Å, from the slab's nearest atom, with z along the outward normal.", "cell_ang": [[10.347, 0.0, 0.0], [-5.174, 8.961, 0.0], [0.0, 0.0, 31.0]], "adsorbate": ["Si -0.23 2.83 2.73", "Cl -3.72 2.71 1.78", "Si -2.27 1.64 2.73", "Cl -2.04 -0.16 1.82", "Cl -2.85 1.32 4.66", "Cl 0.34 3.18 4.65", "Cl 1.23 1.76 1.81", "Cl -0.46 4.62 1.78"], "nearest_atoms_of_the_slab": ["H 0.00 0.00 0.00", "H -2.56 4.44 0.00", "O 0.02 5.96 -1.08", "O 2.60 1.48 -1.08", "O -5.16 2.97 -1.08", "O -2.57 -1.51 -1.08", "O -2.57 1.48 -1.08", "O 0.01 2.97 -1.08", "O -2.57 4.46 -0.97", "O 0.02 -0.02 -0.96", "H 2.59 4.45 0.00", "H -5.15 -0.02 0.00"]}}, "as_the_other_functionals_relaxed_it": {"rev-vdW-DF2": {"lattice_longer_by_percent": 0.1, "distance_from_its_Cl_to_H_ang": 2.67}, "vdW-DF2": {"lattice_longer_by_percent": 2.5, "distance_from_its_Cl_to_Ti_ang": 4.04}}, "orbital_levels_from_the_vacuum_eV": {"about": "An empty level within 1.2 eV of the vacuum is left out.", "r²SCAN+rVV10": {"free_adsorbate": {"highest_filled": -7.79, "lowest_empty": -1.72}}}, "runs_below": "They are those on the slab with its adsorbate, and any that ran out of memory. The references' had like inputs, and are left out with their warnings. The first steps were stopped after six on purpose, which the DFT code can call a failure.", "run_times": ["relaxations with a learned potential, and not DFT (120 atoms): 36 s on one shared H100.", "search for poses with the learned potential PET-MAD-S 1.6.0 and D3 (120 atoms): 901 s on 16 vCPUs (AMD EPYC).", "r²SCAN+rVV10 first steps from several poses in the DFT code, 3 runs (120 atoms): 388 to 1,364 s each on 8 vCPUs (AMD EPYC, Intel Xeon).", "r²SCAN+rVV10 relaxation, 4 runs (120 atoms): 147 to 487 s each on 8 vCPUs (AMD EPYC, Intel Xeon).", "run in the DFT code that needed more memory, 2 runs: 444 to 1,102 s each on 8 vCPUs (AMD EPYC, Intel Xeon).", "r²SCAN+rVV10 single point (120 atoms): 283 s on 16 vCPUs (AMD EPYC).", "r²SCAN+rVV10 single point, 2 runs (120 atoms): 431 to 1,018 s each on 8 vCPUs (AMD EPYC, Intel Xeon).", "rev-vdW-DF2 relaxation (120 atoms): 527 s on 8 vCPUs (AMD EPYC).", "rev-vdW-DF2 single point (120 atoms): 118 s on 8 vCPUs (AMD EPYC).", "vdW-DF2 relaxation (120 atoms): 1,176 s on 8 vCPUs (Intel Xeon).", "vdW-DF2 single point (120 atoms): 85 s on 16 vCPUs (AMD EPYC)."]}